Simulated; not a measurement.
{"formula": "(H3O)BePO4", "space_group": "Pna2_1", "property": "orbital make-up of the electronic states", "method": {"name": "r²SCAN, with Löwdin's projections of the states", "program": "our DFT code", "known_error": "In our tests on 61 crystals, our DFT code and VASP agreed within 0.05 eV on a centre and 1 point on a share nine times in ten, but another choice of orbitals often changes a share by 10 to 60% of itself, and typically moves a centre by 0.1 eV, or by 0.3 for an early metal's d and 0.7 for a metal's p."}, "notes": ["Our DFT code projects the states on free atoms' orbitals, made orthogonal by Löwdin's method, and our own script averages over energy, so counts and shares are approximate.", "A shell's centre is the mean energy of the middle 80% of its filled states, over all its element's atoms, and its marks are the means around their 10% and 90% points. Its count includes its share of the bonds, so a formally empty shell has one too.", "What a shell has below the lowest energy that is counted, as in the 2s bands of N, O and F, is left out, so its count can be short.", "Energies are from the valence-band top, and states are counted down to −12 eV. A shell may have gaps between its marks, so its centre is a mean and needn't be a level. Weight in a distant band can pull a mark far out, and the centre too.", "The shares of the highest filled and the lowest empty state are means over any states that are degenerate with them. Those within 0.3 eV can differ, since a flatter band nearby can outweigh that state.", "The remaining notes are on the crystal's structure and ground state.", "The gap in r²SCAN is typically 20 to 30% too narrow, by our tests."], "caution": "Some of these results are doubtful; see the notes after them.", "structure": {"cell": {"a": 8.228, "b": 8.583, "c": 4.915}, "sites": [["Be", "4a", 0.1719, 0.108, 0], ["H", "4a", 0.0479, 0.307, 0.3387], ["H", "4a", 0.0902, 0.6388, 0.0808], ["H", "4a", 0.1159, 0.3922, 0.6167], ["P", "4a", 0.1983, 0.9335, 0.5091], ["O", "4a", 0.0186, 0.9089, 0.5183], ["O", "4a", 0.0226, 0.3213, 0.5331], ["O", "4a", 0.208, 0.2863, 0.0892], ["O", "4a", 0.2431, 0.4835, 0.7201], ["O", "4a", 0.2477, 0.5657, 0.2049]], "relaxed_in": "r²SCAN", "starting_structure": "a calculated one from the Open Quantum Materials Database"}, "values": {"filled_shells": {"H 1s": {"electrons_per_atom": 0.4, "centre_eV": -8.17, "lower_mark_eV": -8.8, "upper_mark_eV": -5.3}, "P 3p": {"electrons_per_atom": 1.1, "centre_eV": -5.13, "lower_mark_eV": -6.7, "upper_mark_eV": -2.4}, "O 2p": {"electrons_per_atom": 5.0, "centre_eV": -3.31, "lower_mark_eV": -8.0, "upper_mark_eV": -0.6}}, "shares_within_0.3_eV_of_the_valence_band_top_percent": {"O 2p": 98, "the rest": 2}, "shares_within_0.3_eV_of_the_conduction_band_bottom_percent": {"H 1s": 32, "O 2p": 3, "the rest": 64}, "shares_of_the_highest_filled_state_percent": {"O 2p": 98, "the rest": 2}, "shares_of_the_lowest_empty_state_percent": {"H 1s": 35, "O 2p": 2, "the rest": 64}}, "ground_state": {"method": "r²SCAN", "program": "our DFT code", "energy_above_hull_meV_per_atom": 12, "magnetic_order": "none"}, "notes_on_the_results": {"notes": ["The rest of the states lies in shells that aren't named, such as most elements' outer s, or in no orbital, as between the atoms. At the conduction-band bottom it is so large that the named shells are a poor description."]}, "run_times": {"this_property": ["Our DFT code, r²SCAN single point with density of states (40 atoms, 45 k-points, 539-point k-mesh for the density of states): 2.0 min on 16 vCPUs (Intel Xeon)."]}}